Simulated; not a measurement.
{"formula": "Sr2Nb2O7", "space_group": "Cmcm", "property": "Seebeck coefficient against doping and temperature", "of": {"carriers": "electrons"}, "method": {"name": "Boltzmann equation at a constant relaxation time, on r²SCAN's bands with spin–orbit coupling", "program": "The DFT code and BoltzTraP2 26.3.1", "known_error": "In our only tests with gaps over 1 eV in r²SCAN, on three oxides and TiCoSb, whose gaps reach 2.2 eV, it fell short of all 14 measured coefficients, typically by a third. Our checks add no k-points between the lines that a note describes, so a value can occasionally be off by several times what they show, above all where many bands cross near an edge, as in a supercell."}, "notes": ["Each mass is that of one parabolic band with as many electrons and the same conductivity or Seebeck coefficient.", "While one sign of carrier conducts, the coefficient depends on how the relaxation time changes with energy, and not on its length. The second set of values has scattering in proportion to the density of states, which in doped crystals missed measurements by more, nearly always falling short, and sometimes had the wrong sign.", "Doping only moves the Fermi level in the static crystal's bands, which is crude at 10²¹ per cm³. Phonon drag and polarons are left out, and whether the crystal can be so doped or so heated isn't calculated.", "The remaining notes are on the crystal's structure and ground state.", "The gap in r²SCAN is typically 20 to 30% too narrow, by our tests."], "caution": "Some of these results are doubtful; see the notes after them.", "structure": {"cell": {"a": 3.968, "b": 27.192, "c": 5.706}, "sites": [["Sr", "4c", 0, 0.2881, 0.25], ["Sr", "4c", 0, 0.5528, 0.25], ["Nb", "4c", 0, 0.1608, 0.25], ["Nb", "4c", 0, 0.9444, 0.25], ["O", "4a", 0, 0, 0], ["O", "4c", 0, 0.4528, 0.25], ["O", "4c", 0, 0.6504, 0.25], ["O", "8f", 0, 0.0997, 0.0071], ["O", "8f", 0, 0.2072, 0.0117]], "relaxed_in": "r²SCAN", "starting_structure": "a guess, made by putting other elements into another crystal's structure, and relaxing or resizing it with learned potentials"}, "values": {"net_doping_per_cm3": [1e+18, 1e+19, 1e+20, 1e+21], "seebeck_coefficient_microvolt_per_K": {"300 K": [-477, -282, -114, -42], "600 K": [-573, -376, -190, -81], "900 K": [-642, -444, -254, -119]}, "seebeck_coefficient_with_scattering_by_density_of_states_microvolt_per_K": {"300 K": [-418, -225, -70, 14], "600 K": [-509, -312, -128, -5], "900 K": [-566, -368, -177, -38]}, "seebeck_coefficient_by_axis_microvolt_per_K": {"a": {"300 K": [-488, -294, -126, -41], "600 K": [-588, -391, -204, -85], "900 K": [-656, -458, -267, -122]}, "b": {"300 K": [-435, -238, -45, -106], "600 K": [-498, -300, -104, -75], "900 K": [-557, -359, -168, -87]}, "c": {"300 K": [-472, -277, -104, -32], "600 K": [-551, -353, -162, -49], "900 K": [-609, -411, -220, -103]}}, "conductivity_over_relaxation_time_1e18_per_ohm_m_s": {"300 K": [0.034, 0.33, 2.9, 15], "600 K": [0.027, 0.27, 2.4, 15], "900 K": [0.021, 0.21, 2.0, 14]}, "conductivity_over_relaxation_time_by_axis_1e18_per_ohm_m_s": {"a": {"300 K": [0.065, 0.65, 6.2, 40], "600 K": [0.058, 0.58, 5.5, 38], "900 K": [0.05, 0.49, 4.8, 37]}, "b": {"300 K": [0.015, 0.14, 0.81, 0.83], "600 K": [0.0073, 0.07, 0.49, 0.98], "900 K": [0.004, 0.039, 0.31, 1.0]}, "c": {"300 K": [0.021, 0.21, 1.8, 4.8], "600 K": [0.015, 0.15, 1.3, 4.8], "900 K": [0.011, 0.11, 0.96, 4.8]}}, "fermi_level_above_the_conduction_band_bottom_eV": {"300 K": [-0.08, -0.02, 0.07, 0.28], "600 K": [-0.22, -0.1, 0.04, 0.26], "900 K": [-0.39, -0.21, -0.02, 0.23]}, "conductivity_mass_in_electron_masses": {"300 K": [0.84, 0.85, 0.97, 1.9], "600 K": [1.1, 1.1, 1.2, 1.9], "900 K": [1.3, 1.3, 1.4, 2.0]}, "seebeck_mass_in_electron_masses": {"300 K": [0.88, 0.88, 0.91, 1.4], "600 K": [0.93, 0.93, 0.95, 1.4], "900 K": [1.1, 1.1, 1.1, 1.5]}, "highest_power_factor_over_relaxation_time_1e10_W_per_m_K2_s": {"300 K": 4.0, "600 K": 9.7, "900 K": 20}, "doping_at_that_power_factor_per_cm3": {"300 K": 6e+19, "600 K": 1e+21, "900 K": 1e+21}, "seebeck_coefficient_at_that_power_factor_microvolt_per_K": {"300 K": -148, "600 K": -81, "900 K": -119}, "with_a_coefficient_of_at_least_100_microvolt_per_K": {"highest_power_factor_over_relaxation_time_1e10_W_per_m_K2_s": {"600 K": 9.1}, "doping_at_that_power_factor_per_cm3": {"600 K": 2e+20}, "seebeck_coefficient_at_that_power_factor_microvolt_per_K": {"600 K": -153}}, "gap_of_these_bands_eV": 2.83}, "ground_state": {"method": "r²SCAN", "program": "dft", "energy_above_hull_meV_per_atom": 6, "magnetic_order": "none"}, "notes_on_the_results": {"notes": ["The bands have a gap of 2.83 eV, against a gap of 2.83 eV without spin–orbit coupling.", "The sums count the calculated bands' states within 1.2 eV of the band edges, with BoltzTraP2's limit on the Fermi function's argument (fd._FD_XMAX) set to 60. For the second set, our script finds the mean squared velocity at each energy in bins of 0.005 meV, on up to eight randomly shifted k-meshes.", "BoltzTraP2 interpolated the bands from 521 k-points that symmetry leaves distinct, and misses further points near the edges by about 1 meV. The crystal's lattice planes lie up to 13.6 Å apart, so each k-point near a band edge was put on a line of 16 across the zone, at right angles to those planes. As a check, the sums were repeated with lines of half as many, and with a Fourier series that is smoother from one line to the next, each time with other random shifts. That changes the given tables of Seebeck coefficients and conductivities by 2% or less, with a coefficient's size taken as at least 86 μV/K and at most 500.", "The values without an axis are for grains of all orientations side by side. It can conduct under 5% as well along b as it does at best, so the coefficient there is of little use.", "The highest power factor is sought among the dopings of 10¹⁷ to 10²¹ per cm³ that give the coefficient the carriers' own sign, and leave the Fermi level within 0.5 eV of the gap. At 600 and 900 K it is still rising at one of those limits. At 600 K its coefficient is under 100 μV/K in size, so the carriers' own conduction of heat would leave a poor thermoelectric.", "The remaining notes are on the crystal's structure and ground state.", "The crystal lies 6 meV per atom above another structure of this formula, in space group Pna2_1."]}, "run_times": {"this_property": ["r²SCAN+SOC single point with band energies, 3 runs (22 atoms, 40 k-points): from 15 s (bands at 13 k-points) to 57 s (bands at 102 k-points) on 16 vCPUs (AMD EPYC), summing to 1.7 min.", "r²SCAN+SOC single point with band energies, 2 runs (22 atoms, 40 k-points): 2.5 min (bands at 205 k-points) and 4.6 min (bands at 204 k-points) on 16 vCPUs (Intel Xeon).", "BoltzTraP2, band interpolation and Boltzmann transport, 3 runs (22 atoms, 18 bands): from 14 s (287 irreducible k-points) to 31 s (521 irreducible k-points) on 4 vCPUs (AMD EPYC), summing to 66 s.", "Together these used 2.4 vCPU-hours."]}}